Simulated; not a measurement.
{"material": "Pb(111) on LiNbO₃(11−20) (lithium niobate structure)", "family": "metal films on oxides and halides", "design": {"metal": "Pb(111)", "substrate": "LiNbO3(11-20)"}, "interface": "Pb(111) on LiNbO₃(11−20) (lithium niobate structure)", "metal_structure": "fcc", "model": "A clean film on a clean face, at 0 K. It is strained to a common cell with at least six of its atoms to a layer, and never to a smaller one or a multiple of that, even where the two lattices match, so it usually meets the face at many different sites. The work of adhesion is the work to part them, or twice the metal's surface energy if that is less. The contact angle follows from it by the Young–Dupré equation.", "method": "r²SCAN+rVV10 with PAW at 450 eV, in the DFT code. The learned potential PET-MAD searched for the face's reconstruction and the film's placing, and DFT relaxed the lowest that it found, with the ceramic's lower half held and the film's outer layers rigid. There is no dipole correction. Each material's crystal and surface energy, and an insulator's band edges, were calculated once beforehand, and aren't among this design's timed runs.", "check_against_measurements": {"summary": "The work of adhesion was compared with published wetting, mostly read at second hand (Harding 1970, Ogino 1973, Li 1992, Gladkikh 2015, and others). Nearly all is of liquid drops, whose works were divided by 0.78, the median ratio of the liquids' measured tensions to the calculated surface energies. On 46 pairs, changes were 0.73 J/m² off, against 0.84 for predicting none, but changes of substrate alone were no better than predicting none, and Fe, Co and Ni on silica came out about 1 J/m² too low. So the least change is supported only for a change of metal. A single contact angle, fitted to all pairs, does better, at 0.60. Pairs that reacted in the laboratory were left out, though some are allowed here, such as Ti on MgO. The angle was not scored, and the height and the barrier are unchecked. Three pairs that were found later, on Y₂O₃ and BaTiO₃, were missed by 0.4 to 0.6 J/m², and leave those figures nearly as they are. Only 16 of the listed crystals were compared, so the rest are unchecked, as are films of Sb, Bi and compounds.", "properties": {"work of adhesion": {"bar": "missed, with an error in a change of 0.73 J/m² where at most 0.45 was allowed, and 73% of signs right where 80% were needed", "least_change_taken_as_resolved": "0.8 J/m²"}}, "failed": {"a work of adhesion's change between two substrates": "an error in a change of 0.68 J/m², against a bar of 0.45 and 0.60 for predicting no change"}}, "warnings": ["A barrier below about 1 eV may be no barrier at all, since r²SCAN's Fermi level stops near its own conduction edge, which lies up to 0.8 eV below HSE06's.", "There is no Hubbard U, and no spin unless the metal is a magnet, so electrons that pass to the oxide's cations are poorly described."], "work_of_adhesion_J_per_m2": 0.38, "work_to_part_J_per_m2": 0.38, "work_to_part_before_sides_relax_J_per_m2": 0.42, "work_to_part_by_PET_MAD_J_per_m2": 0.21, "given_back_as_sides_relax_J_per_m2": {"film": 0.01, "ceramic": 0.02}, "contact_angle_degrees": 100, "metal_surface_energy_J_per_m2": 0.47, "ceramic_surface_energy_mean_of_both_faces_J_per_m2": 1.41, "first_layer_above_highest_ceramic_atom_angstrom": 2.61, "first_layer_to_nearest_ceramic_atom": {"Pb–O": {"least_angstrom": 2.62, "mean_angstrom": 3.17, "film_atoms": 11, "film_atoms_near_the_least": 2, "near_means_within_angstrom": 0.35}, "Pb–Li": {"least_angstrom": 3.39, "mean_angstrom": 3.82, "film_atoms": 11, "film_atoms_near_the_least": 5, "near_means_within_angstrom": 0.35}, "Pb–Nb": {"least_angstrom": 3.57, "mean_angstrom": 4.08, "film_atoms": 11, "film_atoms_near_the_least": 4, "near_means_within_angstrom": 0.35}}, "in_the_top_angstrom_of_a_cell_of_the_bare_face": "3 O, 2 Li and 2 Nb", "area_angstrom2": 122.6, "film_principal_strains": [0.046, 0.003], "angle_as_laid_between_film_shortest_in_plane_bond_and_face_shortest_repeat_degrees": 10.8, "k_mesh": [3, 2, 1], "electron_barrier_with_HSE06_edges_eV": 0.75, "ceramic_HSE06_gap_on_its_mesh_eV": 5.07, "barrier_range_over_the_middle_atoms_eV": 0.48, "barrier_definition": "The bulk's HSE06 conduction edge, lined up on the electrostatic potential at the slab's middle atoms, less the slab's r²SCAN+rVV10 Fermi level. The range is the span of those atoms' line-ups. That span is between single sites of a thin, relaxed slab, and isn't the mean's error. In 173 test designs the innermost atoms alone moved the mean by at most about 0.25 eV.", "bulk_HSE06_and_r2SCAN_edges_seconds_on_16_CPUs": 8, "crystals": ["LiNbO₃ is indexed in R3c, with a = 5.114 Å, c = 13.845 Å, as DFT relaxed it. It started from the Crystallography Open Database's entry 2101175, which PET-MAD relaxed first."], "structure_relaxed_by_PET_MAD": {"cell_angstrom": [[-8.01, -5.455, 0.0], [6.465, -10.909, 0.0], [0.0, 0.0, 31.853]], "elements": ["O", "O", "O", "O", "O", "O", "O", "O", "O", "Li", "Li", "Li", "Li", "Li", "Li", "Nb", "Nb", "Nb", "Nb", "Nb", "Nb", "O", "O", "O", "O", "O", "O", "O", "O", "O", "O", "O", "O", "O", "O", "O", "O", "O", "O", "Li", "Li", "Li", "Li", "Li", "Li", "Nb", "Nb", "Nb", "Nb", "Nb", "Nb", "O", "O", "O", "O", "O", "O", "O", "O", "O", "O", "O", "O", "O", "O", "O", "O", "O", "O", "Li", "Li", "Li", "Li", "Li", "Li", "Nb", "Nb", "Nb", "Nb", "Nb", "Nb", "O", "O", "O", "O", "O", "O", "O", "O", "O", "O", "O", "O", "O", "O", "O", "O", "O", "O", "Li", "Li", "Li", "Li", "Li", "Li", "Nb", "Nb", "Nb", "Nb", "Nb", "Nb", "O", "O", "O", "O", "O", "O", "O", "O", "O", "Pb", "Pb", "Pb", "Pb", "Pb", "Pb", "Pb", "Pb", "Pb", "Pb", "Pb", "Pb", "Pb", "Pb", "Pb", "Pb", "Pb", "Pb", "Pb", "Pb", "Pb", "Pb", "Pb", "Pb", "Pb", "Pb", "Pb", "Pb", "Pb", "Pb", "Pb", "Pb", "Pb", "Pb", "Pb", "Pb", "Pb", "Pb", "Pb", "Pb", "Pb", "Pb", "Pb", "Pb"], "positions_angstrom": [[2.347, -4.038, 5.5], [-5.148, -4.038, 5.5], [1.832, -9.493, 5.5], [-2.151, -5.815, 5.59], [4.829, -11.269, 5.59], [-2.666, -11.269, 5.59], [0.164, -2.372, 5.725], [-0.867, -13.281, 5.725], [-0.352, -7.826, 5.725], [-0.377, -4.988, 6.167], [-1.407, -15.897, 6.167], [-0.892, -10.443, 6.167], [-4.532, -10.804, 6.216], [-4.017, -5.349, 6.216], [2.962, -10.804, 6.216], [-2.118, -7.36, 6.498], [-1.603, -1.906, 6.498], [-2.633, -12.815, 6.498], [-6.047, -8.039, 6.416], [0.933, -13.493, 6.416], [1.448, -8.039, 6.416], [-4.104, -7.449, 6.51], [2.875, -12.904, 6.51], [3.391, -7.449, 6.51], [-6.34, -5.956, 7.259], [0.64, -11.411, 7.259], [1.155, -5.956, 7.259], [-1.911, -9.328, 7.388], [-1.396, -3.874, 7.388], [-2.426, -14.783, 7.388], [-1.617, -6.659, 8.132], [-1.102, -1.205, 8.132], [-2.132, -12.114, 8.132], [1.561, -3.222, 8.112], [0.531, -14.132, 8.112], [1.046, -8.677, 8.112], [-4.396, -10.332, 8.302], [-3.88, -4.878, 8.302], [3.1, -10.332, 8.302], [-4.627, -8.245, 9.195], [2.353, -13.7, 9.195], [2.868, -8.245, 9.195], [-0.166, -2.682, 9.07], [-1.196, -13.591, 9.07], [-0.681, -8.136, 9.07], [1.601, -5.2, 8.887], [-5.894, -5.2, 8.887], [1.086, -10.655, 8.887], [-2.608, -10.237, 8.903], [-2.092, -4.782, 8.903], [4.888, -10.237, 8.903], [-0.107, -4.854, 9.646], [-1.138, -15.763, 9.646], [-0.622, -10.308, 9.646], [-2.762, -8.636, 9.888], [-2.247, -3.182, 9.888], [4.733, -8.636, 9.888], [-5.348, -6.616, 9.973], [1.632, -12.07, 9.973], [2.147, -6.616, 9.973], [-5.63, -9.357, 10.61], [-5.117, -3.903, 10.61], [1.863, -9.364, 10.61], [-2.541, -5.896, 10.657], [4.435, -11.354, 10.663], [-3.064, -11.345, 10.661], [0.17, -2.1, 10.972], [-0.866, -13.01, 10.968], [-0.342, -7.557, 10.971], [-0.368, -5.407, 11.434], [-7.848, -5.412, 11.424], [-0.868, -10.838, 11.442], [3.114, -5.531, 11.345], [-4.375, -5.522, 11.365], [2.594, -10.984, 11.371], [-2.337, -7.505, 11.586], [-1.833, -2.06, 11.57], [-2.854, -12.946, 11.589], [-6.103, -7.925, 11.67], [0.865, -13.382, 11.673], [1.394, -7.935, 11.673], [-4.12, -7.609, 12.244], [2.859, -13.075, 12.238], [3.367, -7.616, 12.239], [-6.173, -5.935, 12.432], [0.809, -11.393, 12.432], [1.335, -5.927, 12.439], [-1.827, -9.387, 12.434], [-1.303, -3.927, 12.423], [-2.332, -14.84, 12.423], [-1.696, -6.627, 13.196], [-1.196, -1.182, 13.211], [-2.247, -12.098, 13.213], [1.439, -3.206, 13.344], [0.408, -14.108, 13.347], [0.937, -8.657, 13.349], [-4.339, -10.116, 13.902], [-3.824, -4.695, 13.848], [3.158, -10.167, 13.822], [-4.18, -8.007, 14.282], [-3.731, -2.618, 14.253], [3.241, -8.064, 14.25], [-0.176, -2.366, 14.299], [-1.22, -13.26, 14.312], [-0.661, -7.807, 14.266], [1.718, -5.231, 14.096], [-5.79, -5.261, 14.108], [1.2, -10.734, 14.117], [-2.388, -10.145, 14.012], [-1.888, -4.697, 13.982], [5.092, -10.198, 13.946], [-0.058, -5.138, 14.806], [-1.115, -16.084, 14.798], [-0.595, -10.652, 14.798], [-2.364, -8.642, 15.047], [-1.906, -3.212, 15.047], [-2.962, -14.186, 15.104], [-5.232, -6.645, 15.093], [1.76, -12.128, 15.081], [2.272, -6.634, 15.118], [1.422, -10.144, 17.882], [0.371, -13.702, 17.826], [2.813, -16.213, 17.813], [-1.262, -7.83, 17.797], [-3.122, -14.553, 17.584], [-0.7, -17.128, 17.847], [1.735, -19.662, 17.849], [-2.184, -11.262, 17.875], [3.892, -12.686, 17.725], [-1.726, -20.675, 17.839], [-5.711, -12.221, 17.649], [0.856, -8.195, 20.539], [-0.122, -11.678, 20.498], [2.398, -14.133, 20.473], [4.839, -16.653, 20.514], [-3.674, -12.673, 20.567], [-1.149, -15.122, 20.532], [1.332, -17.619, 20.517], [-2.664, -9.22, 20.52], [-4.608, -16.117, 20.509], [-2.171, -18.602, 20.518], [0.302, -21.104, 20.547], [0.446, -6.103, 23.493], [-0.564, -9.574, 23.493], [1.928, -12.054, 23.493], [4.419, -14.533, 23.493], [-4.064, -10.566, 23.493], [-1.573, -13.045, 23.493], [0.918, -15.525, 23.493], [3.41, -18.004, 23.493], [-5.073, -14.037, 23.493], [-2.582, -16.516, 23.493], [-0.091, -18.996, 23.493], [1.434, -10.07, 26.353], [0.424, -13.541, 26.353], [2.916, -16.021, 26.353], [-1.058, -7.591, 26.353], [-3.076, -14.533, 26.353], [-0.585, -17.012, 26.353], [1.906, -19.492, 26.353], [-2.067, -11.062, 26.353], [3.925, -12.55, 26.353], [-1.594, -20.483, 26.353], [-5.567, -12.054, 26.353]]}, "structure_relaxed_by_DFT": {"cell_angstrom": [[-8.01, -5.455, 0.0], [6.465, -10.909, 0.0], [0.0, 0.0, 31.853]], "elements": ["O", "O", "O", "O", "O", "O", "O", "O", "O", "Li", "Li", "Li", "Li", "Li", "Li", "Nb", "Nb", "Nb", "Nb", "Nb", "Nb", "O", "O", "O", "O", "O", "O", "O", "O", "O", "O", "O", "O", "O", "O", "O", "O", "O", "O", "Li", "Li", "Li", "Li", "Li", "Li", "Nb", "Nb", "Nb", "Nb", "Nb", "Nb", "O", "O", "O", "O", "O", "O", "O", "O", "O", "O", "O", "O", "O", "O", "O", "O", "O", "O", "Li", "Li", "Li", "Li", "Li", "Li", "Nb", "Nb", "Nb", "Nb", "Nb", "Nb", "O", "O", "O", "O", "O", "O", "O", "O", "O", "O", "O", "O", "O", "O", "O", "O", "O", "O", "Li", "Li", "Li", "Li", "Li", "Li", "Nb", "Nb", "Nb", "Nb", "Nb", "Nb", "O", "O", "O", "O", "O", "O", "O", "O", "O", "Pb", "Pb", "Pb", "Pb", "Pb", "Pb", "Pb", "Pb", "Pb", "Pb", "Pb", "Pb", "Pb", "Pb", "Pb", "Pb", "Pb", "Pb", "Pb", "Pb", "Pb", "Pb", "Pb", "Pb", "Pb", "Pb", "Pb", "Pb", "Pb", "Pb", "Pb", "Pb", "Pb", "Pb", "Pb", "Pb", "Pb", "Pb", "Pb", "Pb", "Pb", "Pb", "Pb", "Pb"], "positions_angstrom": [[2.347, -4.038, 5.5], [-5.148, -4.038, 5.5], [1.832, -9.493, 5.5], [-2.151, -5.815, 5.59], [4.829, -11.269, 5.59], [-2.666, -11.269, 5.59], [0.164, -2.372, 5.725], [-0.867, -13.281, 5.725], [-0.352, -7.826, 5.725], [-0.377, -4.988, 6.167], [-1.407, -15.897, 6.167], [-0.892, -10.443, 6.167], [-4.532, -10.804, 6.216], [-4.017, -5.349, 6.216], [2.962, -10.804, 6.216], [-2.118, -7.36, 6.498], [-1.603, -1.906, 6.498], [-2.633, -12.815, 6.498], [-6.047, -8.039, 6.416], [0.933, -13.493, 6.416], [1.448, -8.039, 6.416], [-4.104, -7.449, 6.51], [2.875, -12.904, 6.51], [3.391, -7.449, 6.51], [-6.34, -5.956, 7.259], [0.64, -11.411, 7.259], [1.155, -5.956, 7.259], [-1.911, -9.328, 7.388], [-1.396, -3.874, 7.388], [-2.426, -14.783, 7.388], [-1.617, -6.659, 8.132], [-1.102, -1.205, 8.132], [-2.132, -12.114, 8.132], [1.561, -3.222, 8.112], [0.531, -14.132, 8.112], [1.046, -8.677, 8.112], [-4.396, -10.332, 8.302], [-3.88, -4.878, 8.302], [3.1, -10.332, 8.302], [-4.627, -8.245, 9.195], [2.353, -13.7, 9.195], [2.868, -8.245, 9.195], [-0.166, -2.682, 9.07], [-1.196, -13.591, 9.07], [-0.681, -8.136, 9.07], [1.601, -5.2, 8.887], [-5.894, -5.2, 8.887], [1.086, -10.655, 8.887], [-2.608, -10.237, 8.903], [-2.092, -4.782, 8.903], [4.888, -10.237, 8.903], [-0.107, -4.854, 9.646], [-1.138, -15.763, 9.646], [-0.622, -10.308, 9.646], [-2.762, -8.636, 9.888], [-2.247, -3.182, 9.888], [4.733, -8.636, 9.888], [-5.348, -6.616, 9.973], [1.632, -12.07, 9.973], [2.147, -6.616, 9.973], [-5.631, -9.356, 10.588], [-5.121, -3.9, 10.589], [1.86, -9.365, 10.589], [-2.532, -5.908, 10.612], [4.438, -11.363, 10.611], [-3.058, -11.36, 10.61], [0.18, -2.102, 10.933], [-0.857, -13.008, 10.938], [-0.335, -7.561, 10.939], [-0.381, -5.399, 11.465], [-7.865, -5.395, 11.468], [-0.871, -10.833, 11.486], [3.124, -5.517, 11.342], [-4.366, -5.508, 11.361], [2.595, -10.974, 11.37], [-2.328, -7.507, 11.609], [-1.824, -2.051, 11.6], [-2.848, -12.952, 11.609], [-6.116, -7.915, 11.666], [0.855, -13.372, 11.677], [1.38, -7.933, 11.677], [-4.12, -7.602, 12.227], [2.858, -13.07, 12.227], [3.366, -7.611, 12.226], [-6.158, -5.928, 12.448], [0.831, -11.39, 12.467], [1.337, -5.922, 12.439], [-1.854, -9.376, 12.409], [-1.339, -3.926, 12.392], [-2.376, -14.839, 12.388], [-1.664, -6.586, 13.133], [-1.155, -1.137, 13.124], [-2.204, -12.042, 13.132], [1.432, -3.202, 13.308], [0.394, -14.121, 13.308], [0.927, -8.667, 13.312], [-4.335, -10.123, 13.97], [-3.817, -4.694, 13.946], [3.166, -10.174, 13.983], [-4.219, -8.031, 14.287], [-3.744, -2.638, 14.268], [3.215, -8.088, 14.272], [-0.112, -2.178, 14.376], [-1.157, -13.053, 14.418], [-0.603, -7.656, 14.353], [1.739, -5.242, 14.113], [-5.762, -5.265, 14.141], [1.229, -10.76, 14.187], [-2.363, -10.086, 14.044], [-1.851, -4.637, 14.019], [5.133, -10.108, 14.01], [-0.079, -5.141, 14.791], [-1.137, -16.107, 14.79], [-0.62, -10.663, 14.791], [-2.356, -8.535, 14.961], [-1.867, -3.087, 14.943], [-2.892, -14.002, 14.947], [-5.307, -6.709, 15.06], [1.66, -12.234, 15.064], [2.198, -6.701, 15.046], [1.503, -9.955, 17.65], [0.318, -13.865, 17.627], [2.913, -16.162, 17.676], [-1.077, -7.65, 17.712], [-3.138, -14.607, 17.676], [-0.679, -17.152, 17.706], [1.756, -19.68, 17.695], [-2.23, -11.292, 17.704], [4.026, -12.562, 17.609], [-1.644, -20.628, 17.704], [-5.617, -12.167, 17.659], [0.911, -8.18, 20.402], [-0.073, -11.688, 20.21], [2.397, -14.127, 20.263], [4.886, -16.613, 20.396], [-3.604, -12.631, 20.484], [-1.106, -15.155, 20.416], [1.394, -17.644, 20.361], [-2.602, -9.216, 20.318], [-4.639, -16.098, 20.36], [-2.16, -18.555, 20.408], [0.323, -21.049, 20.445], [0.405, -6.089, 23.239], [-0.604, -9.56, 23.239], [1.887, -12.039, 23.239], [4.378, -14.518, 23.239], [-4.105, -10.552, 23.239], [-1.614, -13.031, 23.239], [0.878, -15.51, 23.239], [3.369, -17.99, 23.239], [-5.114, -14.023, 23.239], [-2.623, -16.502, 23.239], [-0.131, -18.981, 23.239], [1.393, -10.056, 26.099], [0.384, -13.527, 26.099], [2.875, -16.006, 26.099], [-1.098, -7.576, 26.099], [-3.117, -14.518, 26.099], [-0.626, -16.998, 26.099], [1.866, -19.477, 26.099], [-2.108, -11.047, 26.099], [3.884, -12.535, 26.099], [-1.635, -20.469, 26.099], [-5.608, -12.039, 26.099]]}, "run_times": ["search of a film's placings with PET-MAD (164 atoms): 79 s on 16 vCPUs (AMD EPYC).", "r²SCAN+rVV10 relaxation of a slab, 5 runs (44 to 164 atoms): 52 to 870 s each on 16 vCPUs (AMD EPYC, Intel Xeon).", "r²SCAN+rVV10 levels of a slab (164 atoms): 159 s on 16 vCPUs (AMD EPYC)."]}